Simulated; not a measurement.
{"formula": "Ti4GeC2Bi", "space_group": "P-6m2", "property": "electric field gradients and quadrupole couplings", "method": {"name": "r²SCAN", "program": "dft", "known_error": "In our tests on 74 crystals, 83 quadrupole couplings of various elements lay typically 10% from the measured ones, and within 25% four times in five, though small ones can be far off."}, "notes": ["The gradients are for atoms at rest. Vzz is the tensor's principal value of largest size. A coupling is the size of eQVzz/h, for the isotope's tabulated quadrupole moment Q (Stone, IAEA, INDC(NDS)-0833, 2021, and for Bi arXiv:2503.19488). A site's number counts its element's sites in the structure's order. The gradients are calculated with harder PAW data than usual, which can change the gradients at elements other than Bi by about a tenth.", "Spin–orbit coupling is left out, which can move the gradients at and beside Bi. In our tests it moved some heavy elements' by next to nothing, and Bi's in Bi₂Se₃ by over half."], "caution": "Some of these results are doubtful; see the notes after them.", "values": {"sites": {"Ti1": {"Vzz_1e21_V_per_m2": 3.09, "asymmetry": 0.0, "isotope": "49Ti", "quadrupole_coupling_size_MHz": 18.4, "highest_NQR_line_MHz": 3.95}, "Ti2": {"Vzz_1e21_V_per_m2": 0.86, "asymmetry": 0.0, "isotope": "49Ti", "quadrupole_coupling_size_MHz": 5.14, "highest_NQR_line_MHz": 1.1}, "Ge": {"Vzz_1e21_V_per_m2": -21.5, "asymmetry": 0.0, "isotope": "73Ge", "quadrupole_coupling_size_MHz": 102, "highest_NQR_line_MHz": 17.0}, "C": {"Vzz_1e21_V_per_m2": 0.22, "asymmetry": 0.0}, "Bi": {"Vzz_1e21_V_per_m2": -58.9, "asymmetry": 0.0, "Vzz_axis": "along c", "isotope": "209Bi", "quadrupole_coupling_size_MHz": 601, "highest_NQR_line_MHz": 100}}}, "structure": {"cell": {"a": 3.19, "c": 13.266}, "sites": [["Ti", "2g", 0, 0, 0.3201], ["Ti", "2h", "1/3", "2/3", 0.1542], ["Ge", "1a", 0, 0, 0], ["C", "2i", "2/3", "1/3", 0.2394], ["Bi", "1d", "1/3", "2/3", 0.5]], "relaxed_in": "r²SCAN", "starting_structure": "a calculated one from the Open Quantum Materials Database"}, "ground_state": {"method": "r²SCAN", "program": "dft", "energy_above_hull_meV_per_atom": 85, "magnetic_order": "none"}, "notes_on_the_results": {"notes": ["By Löwdin's projections, Bi's p orbital along the axis of Vzz holds 1.40 electrons, and the two across it 1.07 each on average. These counts move charge from anions to cations, so they compare only between sites with like neighbours, and to about 0.03 electron. In our tests such counts followed large changes of a gradient, but not always those of about 10%.", "At Ti1, Ti2, Ge and C, a coarser mesh of k-points may change the gradient by up to a quarter, or by 0.04 × 10²¹ V/m² where it is small."]}, "run_times": {"this_property": ["r²SCAN single point with electric field gradients (8 atoms, 4,732 k-points, 800 eV cutoff): 46 s on 16 vCPUs (AMD EPYC).", "r²SCAN single point with electric field gradients (8 atoms, 2,000 k-points, 800 eV cutoff): 66 s on 4 vCPUs (AMD EPYC).", "r²SCAN single point (8 atoms, 1,024 k-points): 29 s on 4 vCPUs (AMD EPYC).", "Together these used 19 vCPU-minutes."]}}